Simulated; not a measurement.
{"molecule": "Si(NH2)4", "what": "How tetraaminosilane ionises, takes up an electron and breaks into ions, in the gas", "formula": "H8N4Si", "ligands": {"NH2": "amido"}, "about": "Each species is calculated as one molecule in vacuum, in its lowest form found. Molecules are chosen to fill series, and some have never been made.", "series": ["The ions of M(NH2)4, in the gas", "The ions of Si(NH2)3X, in the gas", "The ions of SiX4, in the gas", "The ions of SiH₄₋ₙ(NH2)ₙ, in the gas", "The ions of SiMe₄₋ₙ(NH2)ₙ, in the gas", "The ions of SiF₄₋ₙ(NH2)ₙ, in the gas", "The ions of SiCl₄₋ₙ(NH2)ₙ, in the gas", "The ions of Si(NH2)ₙ, in the gas", "The ions of Si(NH2)₄₋ₙ(NMe2)ₙ, in the gas", "The ions of Si(NH2)₄₋ₙ(OMe)ₙ, in the gas", "Ions by the loss of NH2 from M(NH2)4, in the gas", "Ions by the loss of NH2 from Si(NH2)3X, in the gas", "Ions by the loss of X from Si(NH2)3X, in the gas", "Ions by the loss of X from SiX4, in the gas", "Ions by the loss of NH2 from SiH₄₋ₙ(NH2)ₙ, in the gas", "Ions by the loss of NH2 from SiMe₄₋ₙ(NH2)ₙ, in the gas", "Ions by the loss of NH2 from SiF₄₋ₙ(NH2)ₙ, in the gas", "Ions by the loss of NH2 from SiCl₄₋ₙ(NH2)ₙ, in the gas", "Ions by the loss of NH2 from Si(NH2)ₙ, in the gas"], "method": {"program": "PySCF 2.15.1, with density fitting. Our own code converges most of its orbitals, by direct minimisation, moves the atoms, and does some of its sums in a faster order.", "structures": "Relaxed in ωB97X-D3(BJ) and def2-TZVP (def2-SVP on C and H past 12 atoms), with core potentials beyond Kr, and with diffuse s and p functions for an anion. Differences of its forces gave the harmonic vibrations. Hirshfeld's charges and spins rest on spherical, spin-restricted Hartree–Fock atoms in their ground configurations, with fractional fillings.", "search": "A neutral's shapes, conformers and spins were searched with the learned potential OrbMol-v2, and then with DFT. Each ion was relaxed in its likely spins, first in def2-SVP, from the neutral's structure, from forms that the potential proposed and, with up to 8 atoms, from stretched and bent ones. It's the lowest form that any start reached, even if its bonds changed. Other isomers weren't searched for, and may lie lower.", "energies": "Differences of single points on those structures, with all electrons and scalar relativity (X2C), in x2c-TZVPPall with diffuse s, p and d functions (on H, x2c-TZVPall with a diffuse s). Each electronic state is the lowest found in ωB97X-D3(BJ), and the other methods start from it. Open shells are unrestricted, and so is a singlet where that was found to lower it. The main method is ωB97M-V, whose VV10 term is added after convergence, and B2GP-PLYP is a double hybrid. Each species has the spin that is lowest in ωB97M-V, unless all three other functionals put another lower. PBE0, and r²SCAN more so, tend to spread a hole or an extra electron too widely, which makes such ions too stable. An anion counts only if it holds its electron, in ωB97M-V and at its own structure, since the energy of one that doesn't depends on the basis.", "CCSD(T)": "On BHandHLYP's determinant of the same state, in x2c-QZVPPall with diffuse s to f functions (on H, x2c-TZVPPall with diffuse s and p). The empty orbitals are cut to the natural ones with fillings over about 10⁻⁴, and MP2 adds the rest. The valence is correlated, with the outer core of groups 1 to 12 and the filled d shell of groups 13 and 14. It isn't extrapolated to a complete basis.", "shared_terms": "Every method's value includes the same spin–orbit shift, from two-component X2C with Boettger's screening, in a split-valence basis, with 30% exact and 70% non-collinear Slater exchange, whose spin part is scaled where a transition metal's spin would otherwise change. In tests that scaling itself lowered a state by up to 0.14 eV (2% of an ionisation energy), and which states had it isn't recorded. The shift can also miss much of a degenerate level's lowering, which matters most in small radicals of heavy metals. Adiabatic values and thresholds are for 0 K, with the same unscaled zero-point energies. Vertical ones have none. An affinity is positive where the anion lies below the neutral.", "neutrals_whose_search_was_refined_in_PBE0-D3(BJ)_in_dft": ["Si(NH2)4", "Si(NH2)3", "NH2"]}, "checks_against_measurements": ["On 58 measured vertical ionisation energies of main-group molecules (all closed-shell, and mostly halides, hydrides and organics), ωB97M-V is off by a mean of 0.14 eV (1.3%), which passes the limit of 3% that was set beforehand, as do its trends. It had no case like this one, so this counts as unchecked.", "On 34 measured adiabatic ionisation energies of main-group molecules (mostly small hydrides, halides and alkyls, and none of Ga, In, Sn or Zn), ωB97M-V is off by a mean of 0.16 eV (1.6%), which passes the limit of 3% that was set beforehand, as do its trends. It had no case like this one, so this counts as unchecked.", "On 16 measured thresholds of dissociative ionisation (of halomethanes, three hydrides and three carbonyls), ωB97M-V is off by a mean of 0.25 eV (2.1%), which passes the limit of 3% that was set beforehand, as do its trends. It had no case like this one, so this counts as unchecked.", "Vertical affinities and the other thresholds have no check of their own."], "check_of_the_search": "120 of these molecules, of up to 25 atoms, were drawn at random and calculated again from other starts, with twice the search. Of 63 main-group ones, 59 kept their ionisation energies and adiabatic affinity within 0.05 eV (about 0.5% of an ionisation energy), and in 1 a value changed by over 0.2 eV or only one search found the ion. Of 57 with a transition metal, 54 kept their ionisation energies and adiabatic affinity within 0.05 eV (about 0.5% of an ionisation energy), and in none a value changed by over 0.2 eV or only one search found the ion.", "check_in_a_second_code": "Psi4 1.11 repeated ωB97M-V's single points for 56 small molecules drawn at random, from its own first guess and with no search for the electronic state. Of 99 adiabatic ionisation energies and affinities, 88 agree within 0.02 eV (about 0.2% of an ionisation energy, or 1% of an affinity), and 9 differ by over 0.1 eV. In 8 of those Psi4's total energies are the higher, as they would be if it stopped in a higher state. The median difference is 0.3 meV. ", "ionisation": {"vertical_ionisation_energy": {"eV": {"ωB97M-V": 9.16, "PBE0-D3(BJ)": 8.71, "r²SCAN-D4": 8.37, "B2GP-PLYP-D3(BJ)": 9.03, "CCSD(T)": 9.32}, "agreement": "They agree on its sign, and span 0.95 eV (10% of ωB97M-V's).", "of_which_eV": {"spin–orbit": 0.0}}, "adiabatic_ionisation_energy": {"eV": {"ωB97M-V": 8.48, "PBE0-D3(BJ)": 8.21, "r²SCAN-D4": 8.04, "B2GP-PLYP-D3(BJ)": 8.43, "CCSD(T)": 8.61}, "agreement": "They agree on its sign, and span 0.57 eV (7% of ωB97M-V's).", "of_which_eV": {"zero-point": -0.04, "spin–orbit": 0.0}}, "the_ion's_relaxation_from_the_neutral's_structure_in_ωB97M-V_eV": -0.64, "the_orbital_that_is_emptied_in_ωB97M-V": {"percent_on": {"N 2p": 98}, "rms_radius_Å": 2.0, "without_that_electron_it_is_a": "doublet"}}, "attachment": {"notes": ["At the neutral's structure, Si(NH2)4⁻ isn't bound in these calculations, so no vertical affinity is given.", "No form of Si(NH2)4⁻ was found that holds its electron and lies less than 1 eV above Si(NH2)4, in ωB97X-D3(BJ) and without zero-point energy."]}, "breaking": {"a_threshold_is": "The least energy that an electron has to bring, for two parts at rest in their lowest forms. An ion can appear later than that, since no barrier or rate of breaking is calculated, and attachment happens only at the molecule's resonances, which aren't calculated either. A negative threshold means that the step gives out energy. To break a bond into neutrals or an ion pair, an electron usually has to excite the molecule first, which can take several eV more than the energy given. Only the breaks that are listed were calculated, and another, such as one within a ligand or the loss of H2 or HX, may need less.", "breaks": [{"parts": [{"species": "Si(NH2)3", "name": "triamidosilicon", "spins": {"Si(NH2)3": "doublet", "Si(NH2)3⁺": "singlet", "Si(NH2)3⁻": "singlet"}, "in_ωB97M-V_eV": {"adiabatic ionisation energy": 5.23, "adiabatic electron affinity": 0.81}}, {"species": "NH2", "name": "amino radical", "spins": {"NH2": "doublet", "NH2⁺": "triplet", "NH2⁻": "singlet"}, "in_ωB97M-V_eV": {"adiabatic ionisation energy": 11.11, "adiabatic electron affinity": 0.67}}], "thresholds": [{"bond dissociation energy at 0 K": "Si(NH2)4 → Si(NH2)3 + NH2", "eV": {"ωB97M-V": 4.92, "PBE0-D3(BJ)": 4.64, "r²SCAN-D4": 4.53, "B2GP-PLYP-D3(BJ)": 4.8, "CCSD(T)": 4.89}, "agreement": "They agree on its sign, and span 0.39 eV (8% of ωB97M-V's).", "of_which_eV": {"zero-point": -0.25, "spin–orbit": 0.0}}, {"dissociative ionisation": "e⁻ + Si(NH2)4 → Si(NH2)3⁺ + NH2 + 2 e⁻", "eV": {"ωB97M-V": 10.15, "PBE0-D3(BJ)": 10.06, "r²SCAN-D4": 10.0, "B2GP-PLYP-D3(BJ)": 10.1, "CCSD(T)": 10.23}, "agreement": "They agree on its sign, and span 0.23 eV (2% of ωB97M-V's).", "of_which_eV": {"zero-point": -0.18, "spin–orbit": 0.0}, "dissociation_energy_of_Si(NH2)4⁺_into_these_in_ωB97M-V_eV": 1.66}, {"dissociative ionisation": "e⁻ + Si(NH2)4 → Si(NH2)3 + NH2⁺ + 2 e⁻", "eV": {"ωB97M-V": 16.03, "PBE0-D3(BJ)": 15.74, "r²SCAN-D4": 15.62, "B2GP-PLYP-D3(BJ)": 15.88, "CCSD(T)": 16.01}, "agreement": "They agree on its sign, and span 0.41 eV (3% of ωB97M-V's).", "of_which_eV": {"zero-point": -0.31, "spin–orbit": 0.0}, "dissociation_energy_of_Si(NH2)4⁺_into_these_in_ωB97M-V_eV": 7.55}, {"dissociative attachment": "e⁻ + Si(NH2)4 → Si(NH2)3⁻ + NH2", "eV": {"ωB97M-V": 4.11, "PBE0-D3(BJ)": 4.04, "r²SCAN-D4": 3.98, "B2GP-PLYP-D3(BJ)": 4.13, "CCSD(T)": 4.08}, "agreement": "They agree on its sign, and span 0.15 eV (4% of ωB97M-V's).", "of_which_eV": {"zero-point": -0.28, "spin–orbit": 0.0}}, {"dissociative attachment": "e⁻ + Si(NH2)4 → Si(NH2)3 + NH2⁻", "eV": {"ωB97M-V": 4.25, "PBE0-D3(BJ)": 4.1, "r²SCAN-D4": 4.0, "B2GP-PLYP-D3(BJ)": 4.15, "CCSD(T)": 4.16}, "agreement": "They agree on its sign, and span 0.25 eV (6% of ωB97M-V's).", "of_which_eV": {"zero-point": -0.26, "spin–orbit": 0.0}}, {"ion pair": "e⁻ + Si(NH2)4 → Si(NH2)3⁺ + NH2⁻ + e⁻", "eV": {"ωB97M-V": 9.48, "PBE0-D3(BJ)": 9.52, "r²SCAN-D4": 9.47, "B2GP-PLYP-D3(BJ)": 9.45, "CCSD(T)": 9.51}, "agreement": "They agree on its sign, and span 0.07 eV (1% of ωB97M-V's).", "of_which_eV": {"zero-point": -0.19, "spin–orbit": 0.0}}]}], "notes": ["In ωB97M-V the lowest dissociative ionisation here is e⁻ + Si(NH2)4 → Si(NH2)3⁺ + NH2 + 2 e⁻, at 10.15 eV. It's the lowest in the other methods too.", "In ωB97M-V the lowest dissociative attachment here is e⁻ + Si(NH2)4 → Si(NH2)3⁻ + NH2, at 4.11 eV. It's the lowest in the other methods too."]}, "structures": [{"species": "Si(NH2)4", "spin": "singlet", "in_ωB97X-D3(BJ)": {"parts": [{"part": "Si", "count": 1, "Hirshfeld_charge_e": 0.46}, {"part": "NH2", "count": 4, "distances_Å": {"Si–N": 1.72}, "Hirshfeld_charge_e": -0.11}], "angles_degrees": {"N–Si–N": [103, 124]}, "zero_point_energy_eV": 2.904, "atoms_Å": "Si 0.000 0.000 0.000; N 0.453 0.892 1.399; H 1.380 0.787 1.781; H -0.227 1.065 2.123; N 1.382 0.149 -1.013; H 1.843 1.041 -1.102; H 1.433 -0.380 -1.870; N -1.543 0.654 -0.390; H -1.687 1.651 -0.349; H -2.095 0.231 -1.119; N -0.292 -1.695 0.003; H -1.126 -2.058 0.438; H 0.481 -2.335 0.097"}}, {"species": "Si(NH2)4⁺", "spin": "doublet", "⟨S²⟩_in_ωB97M-V": 0.76, "starts_relaxed": {"by the learned potential": 34, "by DFT": 2}, "in_ωB97X-D3(BJ)": {"parts": [{"part": "Si", "count": 1, "Hirshfeld_charge_e": 0.57, "Hirshfeld_spin": 0.02}, {"part": "NH2", "count": 2, "distances_Å": {"Si–N": 1.668}, "Hirshfeld_charge_e": 0.01, "Hirshfeld_spin": 0.01}, {"part": "NH2", "count": 2, "distances_Å": {"Si–N": 1.756}, "Hirshfeld_charge_e": 0.2, "Hirshfeld_spin": 0.48}], "angles_degrees": {"N–Si–N": [89, 108, 116, 118]}, "zero_point_energy_eV": 2.867, "atoms_Å": "Si 0.000 0.000 0.000; N 0.334 0.808 1.420; H 0.963 0.438 2.117; H -0.085 1.680 1.703; N 1.058 0.369 -1.353; H 1.516 1.271 -1.431; H 1.104 -0.163 -2.217; N -1.298 0.861 -0.809; H -1.437 1.866 -0.778; H -1.852 0.418 -1.535; N -0.164 -1.658 0.075; H -0.631 -2.121 0.841; H 0.212 -2.308 -0.597"}}], "run_times": ["ωB97X-D3(BJ) relaxations of a neutral species, with its vibrations, and its single points in four functionals and with spin–orbit coupling, and its ions at that structure, its Hartree–Fock orbitals and its dipole in small fields, in PySCF, 3 runs (3 to 13 atoms): 36 to 512 s each on 4 vCPUs (AMD EPYC, Intel Xeon).", "CCSD(T) in a quadruple-zeta basis, in PySCF, 6 runs (10 to 13 atoms): 56 to 747 s each on 8 vCPUs (AMD EPYC, Intel Xeon).", "search over the ions' shapes, conformers and spins, with the learned potential OrbMol-v2, 3 runs (3 to 13 atoms): 16 to 65 s each on 4 vCPUs (AMD EPYC).", "ωB97X-D3(BJ) relaxations of a cation, with its vibrations, and its single points in four functionals and with spin–orbit coupling, in PySCF, 3 runs (3 to 13 atoms): 22 to 536 s each on 4 vCPUs (AMD EPYC).", "ωB97X-D3(BJ) relaxations of an anion, in PySCF (13 atoms): 252 s on 4 vCPUs (AMD EPYC).", "ωB97X-D3(BJ) relaxations of an anion, with its vibrations, and its single points in four functionals and with spin–orbit coupling, in PySCF, 2 runs (3 to 10 atoms): 26 to 401 s each on 4 vCPUs (AMD EPYC).", "CCSD(T) in a quadruple-zeta basis, in PySCF, 3 runs (3 atoms): 9 to 10 s each on 4 vCPUs (AMD EPYC)."]}